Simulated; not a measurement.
{"material": "amorphous SiO₂/largely crystalline HfO₂ with an oxide layer of 50% Ge and 50% La, at 3.6×10¹⁴ cations/cm²", "family": "thinner and thicker dipole layers between amorphous silica and largely crystalline hafnia", "design": {"dopant": "La", "codopant": "Ge", "share": 50, "cations": 4}, "added_cations_1e14_per_cm2": {"Ge": 1.81, "La": 1.81}, "method": "Learned potentials made this structure. NEP89 quenched the two films, and PET-MAD relaxed them, and then, with every mass set to 25 u, melted the middle of the stack at 5000 K, held it at 3200 K for 4.5 ps, cooled it to 1400 K in 9 ps and then to 100 K, and relaxed it. r²SCAN at 500 eV (PAW, Γ point, dipole correction) then relaxed it for up to 12 steps, towards 0.12 eV/Å. Atoms tagged 0 stayed where the potentials put them, and those tagged 2 moved as one body. The undoped stacks' and crystalline oxides' values were calculated beforehand in the DFT code, with the same PAW files. A threshold shift is the vacuum step of a blank, which is the same stack with a layer of HfO₂, less this stack's. The blank's layer has as many cations as this one. What HSE06 adds to the blank is taken from a blank with eight. No cell was tested for whether bonds still join the silica to the hafnia.", "check_against_measurements": "At this dose the method failed its check. With La, Al and Y, mean shifts from the blank were 0.165 V off, where predicting no shift gives 0.166, though the three came out in the measured order. From the stack with no layer, which wasn't the check's zero, they were 0.05 V off. The measured values were interpolated or scaled from other doses, and the other elements and quantities are unchecked at this one. No measured shift was compared for Ge. Measured with La alone, in other stacks: −55 mV for each 10¹⁴/cm² (Suarez-Segovia et al., IEEE Electron Device Letters), and −0.35 V from a cap of unknown dose (Sato et al., VLSI Symposium 2008).", "limits": "There is no silicon channel, gate metal or fixed charge, and the layer was put at the interface by hand. The potentials have no explicit long-range electrostatics. PET-MAD's energies favour large dipoles more than r²SCAN's do, so it probably exaggerates differences between layers. The slab's free faces can set its gap. The melt's height is fixed by an assumed volume for each oxide, which the added thickness mostly repeats.", "note": "This is one small glass. Its step scatters from glass to glass by 0.6 to 1.2 V, depending on the layer, so only the mean of many is a prediction. A state's shares are as the DFT code divides it among the atoms, and another division would give other shares.", "zero_of_the_shifts": "The blank only adds HfO₂ to HfO₂, which should shift nothing, yet its vacuum step lies 0.21 ± 0.05 V from that of the stack with no layer, for an unknown cause. So the zero of these shifts is unsure by about that much, and those from the blank were mostly more negative than the measured ones.", "threshold_shift_of_all_cells_V": {"mean": -0.225, "standard_error": 0.069, "cells": 127, "mean_from_the_stack_with_no_layer": -0.007}, "r2SCAN": {"vacuum_step_hafnia_less_silica_eV": -1.317, "slab_gap_eV": 4.178, "highest_filled_state_shares": {"Si": 0.0, "O": 0.94, "Hf": 0.06, "La": 0.0, "Ge": 0.0}, "lowest_empty_state_shares": {"Si": 0.0, "O": 0.38, "Hf": 0.62, "La": 0.0, "Ge": 0.0}, "threshold_shift_V": -0.27, "largest_force_left_eV_per_angstrom": 0.399, "dopants": {"Ge": {"effective_coordination_number": 4.34, "oxygen_bond_angstrom": 1.775, "share_of_its_oxygens_on_Si": 0.5, "share_of_its_oxygens_on_Hf": 0.38}, "La": {"effective_coordination_number": 5.42, "oxygen_bond_angstrom": 2.424, "share_of_its_oxygens_on_Si": 0.18, "share_of_its_oxygens_on_Hf": 0.91}}, "Si_O_Si_bridges": 43, "oxygens_on_one_Si": 10, "O_O_bonds": 0}, "structure_from_the_learned_potentials": {"cell_angstrom": [10.5, 10.5, 28.0], "elements": "Si Si Si Si O Si O O O O O O O O Si O Si O O O O Si Si O Si O Si Si O Si O Si O O Si O O Si Si O Si O O O Si O Si O O O O O O O O Si O O O Si O O O O O O Si O O O Si O O O O Hf Hf Hf O O Hf O Hf O Hf O O Hf O O Hf Hf O O Hf Hf O O Hf Hf O O O O Hf O O Hf O Hf O O Hf O O O O O O O Hf O O O O Hf Hf O O O O O Hf Hf O O O O O O O O Hf Hf La Ge La O O O O O O O Ge", "tags": "10110101010010101001100110010000001010010001110011011111001011010101111012222222211112211112212111111122111221212121221211121121221112221212222211111111111", "positions_angstrom": [[5.182, 9.942, 11.83], [0.029, 0.477, 6.366], [4.17, 3.591, 12.562], [1.26, 1.148, 9.944], [0.359, 4.674, 5.727], [9.357, 2.675, 11.185], [9.82, 3.483, 7.749], [4.083, 9.935, 15.17], [0.684, 6.24, 7.936], [6.542, 0.198, 11.463], [0.181, 1.954, 5.714], [3.672, 9.9, 8.018], [0.12, 7.478, 10.201], [10.15, 7.222, 5.738], [4.409, 4.022, 9.647], [7.643, 7.976, 5.816], [10.364, 6.084, 9.339], [6.54, 6.491, 7.614], [8.519, 3.264, 5.446], [5.481, 8.586, 12.633], [1.684, 8.954, 12.05], [5.299, 6.483, 8.626], [2.772, 0.63, 7.417], [0.2, 5.209, 14.396], [8.123, 10.393, 11.468], [7.267, 3.893, 7.668], [9.726, 9.904, 8.887], [2.002, 4.965, 11.068], [4.418, 3.445, 8.117], [9.18, 8.419, 6.242], [9.658, 9.838, 5.567], [4.358, 3.107, 6.547], [4.987, 6.878, 5.535], [2.139, 1.494, 8.645], [9.389, 4.985, 13.433], [1.559, 10.446, 6.574], [4.095, 0.213, 12.815], [0.732, 6.16, 6.306], [6.57, 6.749, 6.026], [5.187, 7.969, 9.225], [3.713, 6.039, 6.198], [9.44, 8.628, 7.861], [3.912, 6.239, 7.802], [4.697, 3.165, 11.032], [3.914, 8.955, 9.289], [2.156, 6.493, 11.581], [8.556, 4.02, 8.623], [9.779, 0.637, 7.811], [4.282, 9.904, 10.513], [8.507, 9.142, 12.438], [2.232, 6.563, 5.805], [0.171, 2.249, 10.346], [5.445, 5.292, 9.701], [8.815, 1.304, 11.91], [8.346, 3.225, 10.028], [8.793, 7.874, 13.424], [7.074, 5.351, 5.375], [8.817, 5.601, 8.946], [9.595, 3.76, 12.365], [9.993, 3.36, 6.138], [0.506, 4.954, 10.365], [2.284, 1.106, 11.16], [3.708, 4.437, 5.85], [0.596, 10.154, 9.73], [3.584, 1.677, 6.458], [9.989, 2.716, 15.747], [7.146, 3.866, 6.044], [2.905, 4.574, 9.798], [2.559, 8.164, 9.616], [8.521, 10.009, 9.944], [1.595, 7.842, 10.871], [5.812, 2.971, 5.813], [5.978, 4.283, 16.027], [0.516, 6.697, 22.572], [7.52, 6.697, 22.565], [4.02, 0.078, 21.094], [5.769, 2.743, 22.195], [7.519, 0.08, 21.096], [5.769, 4.213, 20.802], [9.271, 6.742, 20.609], [9.268, 2.742, 22.201], [1.821, 6.028, 16.546], [5.794, 1.182, 18.285], [7.57, 5.25, 18.984], [0.444, 4.332, 16.283], [5.77, 6.741, 20.609], [9.27, 4.213, 20.811], [3.456, 9.661, 17.126], [7.406, 0.202, 19.038], [4.019, 5.305, 18.965], [5.785, 8.768, 14.566], [7.52, 5.328, 21.092], [7.515, 3.89, 22.622], [3.553, 8.008, 18.358], [0.519, 5.33, 21.097], [6.154, 5.584, 14.574], [4.457, 2.841, 18.512], [1.586, 3.492, 17.71], [9.107, 6.497, 18.517], [2.445, 6.336, 18.463], [1.465, 0.665, 13.81], [7.829, 8.113, 18.724], [2.266, 1.494, 20.612], [2.268, 9.466, 20.811], [9.122, 9.868, 18.343], [0.517, 5.795, 19.009], [0.363, 0.104, 18.921], [0.517, 0.08, 21.098], [5.771, 1.49, 20.612], [5.818, 7.912, 18.622], [2.265, 6.744, 20.614], [5.11, 4.798, 13.115], [4.019, 5.329, 21.093], [9.579, 5.7, 16.718], [4.021, 6.695, 22.568], [5.293, 1.53, 16.296], [9.268, 9.465, 20.806], [4.02, 3.888, 22.62], [3.956, 0.289, 18.931], [5.77, 9.462, 20.805], [5.849, 4.463, 18.05], [7.023, 2.752, 17.894], [9.139, 6.45, 12.698], [0.518, 1.448, 22.572], [8.016, 4.62, 14.251], [0.45, 7.419, 15.914], [2.269, 2.742, 22.198], [2.448, 0.929, 16.981], [7.518, 9.139, 22.622], [0.516, 9.14, 22.623], [10.046, 8.134, 17.531], [1.78, 8.838, 16.23], [2.629, 2.084, 18.589], [2.268, 7.992, 22.199], [4.02, 9.137, 22.622], [0.519, 3.89, 22.625], [4.95, 7.097, 15.017], [7.519, 1.447, 22.571], [5.562, 9.466, 17.344], [4.018, 1.446, 22.567], [2.269, 4.215, 20.809], [9.268, 1.493, 20.615], [5.769, 7.991, 22.195], [9.268, 7.991, 22.195], [0.487, 0.51, 15.759], [4.804, 1.032, 14.643], [7.646, 2.365, 15.663], [8.822, 0.264, 16.628], [9.997, 8.312, 14.417], [5.904, 6.446, 17.459], [6.416, 0.364, 14.284], [4.274, 2.51, 13.806], [7.455, 7.545, 14.344], [2.587, 4.048, 12.309], [2.316, 0.033, 12.504]]}, "structure_after_r2SCAN": {"cell_angstrom": [10.5, 10.5, 28.0], "elements": "Si Si Si Si O Si O O O O O O O O Si O Si O O O O Si Si O Si O Si Si O Si O Si O O Si O O Si Si O Si O O O Si O Si O O O O O O O O Si O O O Si O O O O O O Si O O O Si O O O O Hf Hf Hf O O Hf O Hf O Hf O O Hf O O Hf Hf O O Hf Hf O O Hf Hf O O O O Hf O O Hf O Hf O O Hf O O O O O O O Hf O O O O Hf Hf O O O O O Hf Hf O O O O O O O O Hf Hf La Ge La O O O O O O O Ge", "tags": "10110101010010101001100110010000001010010001110011011111001011010101111012222222211112211112212111111122111221212121221211121121221112221212222211111111111", "positions_angstrom": [[5.121, 9.928, 11.79], [0.029, 0.477, 6.366], [3.971, 3.532, 12.561], [1.215, 1.181, 9.92], [0.359, 4.674, 5.727], [9.262, 2.655, 11.161], [9.82, 3.483, 7.749], [3.729, 9.764, 14.914], [0.684, 6.24, 7.936], [6.44, 0.231, 11.345], [0.181, 1.954, 5.714], [3.672, 9.9, 8.018], [0.082, 7.486, 10.184], [10.15, 7.222, 5.738], [4.371, 4.027, 9.651], [7.643, 7.976, 5.816], [10.345, 6.094, 9.323], [6.54, 6.491, 7.614], [8.519, 3.264, 5.446], [5.432, 8.608, 12.61], [1.642, 8.954, 11.992], [5.299, 6.483, 8.626], [2.772, 0.63, 7.417], [-0.238, 5.262, 14.386], [8.01, 10.396, 11.4], [7.267, 3.893, 7.668], [9.726, 9.904, 8.887], [1.935, 4.96, 11.034], [4.418, 3.445, 8.117], [9.18, 8.419, 6.242], [9.658, 9.838, 5.567], [4.358, 3.107, 6.547], [4.987, 6.878, 5.535], [2.139, 1.494, 8.645], [9.013, 4.984, 13.331], [1.559, 10.446, 6.574], [4.023, 0.254, 12.716], [0.732, 6.16, 6.306], [6.57, 6.749, 6.026], [5.173, 7.97, 9.223], [3.713, 6.039, 6.198], [9.44, 8.628, 7.861], [3.912, 6.239, 7.802], [4.583, 3.155, 11.041], [3.875, 8.926, 9.273], [2.097, 6.481, 11.571], [8.556, 4.02, 8.623], [9.779, 0.637, 7.811], [4.166, 9.867, 10.515], [8.304, 9.144, 12.387], [2.232, 6.563, 5.805], [0.086, 2.245, 10.327], [5.425, 5.286, 9.703], [8.73, 1.28, 11.88], [8.274, 3.2, 9.991], [8.515, 7.851, 13.345], [7.074, 5.351, 5.375], [8.817, 5.601, 8.946], [9.417, 3.77, 12.324], [9.993, 3.36, 6.138], [0.451, 4.946, 10.334], [2.222, 1.177, 11.144], [3.708, 4.437, 5.85], [0.587, 10.166, 9.728], [3.584, 1.677, 6.458], [9.696, 2.348, 15.352], [7.146, 3.866, 6.044], [2.874, 4.611, 9.778], [2.523, 8.113, 9.567], [8.493, 10.005, 9.909], [1.566, 7.825, 10.836], [5.812, 2.971, 5.813], [5.602, 3.798, 15.835], [0.067, 6.346, 22.352], [7.07, 6.345, 22.344], [3.57, -0.273, 20.874], [5.319, 2.391, 21.974], [7.069, -0.272, 20.876], [5.319, 3.862, 20.582], [8.821, 6.39, 20.389], [8.818, 2.391, 21.981], [1.405, 5.627, 16.408], [5.391, 0.891, 18.19], [7.004, 5.009, 18.786], [0.047, 3.932, 16.129], [5.32, 6.389, 20.389], [8.82, 3.862, 20.59], [3.129, 9.352, 16.839], [6.988, -0.189, 18.802], [3.651, 5.068, 18.71], [5.557, 8.659, 14.614], [7.07, 4.976, 20.871], [7.065, 3.539, 22.402], [3.214, 7.674, 18.095], [0.07, 4.978, 20.877], [5.844, 5.44, 14.717], [3.978, 2.53, 18.366], [1.078, 3.086, 17.603], [8.687, 6.089, 18.287], [2.032, 6.07, 18.278], [1.395, 0.623, 13.74], [7.379, 7.72, 18.43], [1.816, 1.142, 20.392], [1.818, 9.115, 20.59], [8.683, 9.453, 18.076], [0.103, 5.492, 18.813], [-0.094, -0.343, 18.711], [0.067, -0.271, 20.877], [5.321, 1.139, 20.391], [5.401, 7.372, 18.264], [1.815, 6.393, 20.393], [4.858, 4.728, 13.17], [3.569, 4.977, 20.873], [8.986, 4.914, 16.715], [3.571, 6.344, 22.347], [4.8, 1.134, 16.284], [8.818, 9.113, 20.585], [3.57, 3.536, 22.4], [3.568, -0.094, 18.696], [5.32, 9.111, 20.585], [5.403, 4.047, 17.825], [6.626, 2.436, 17.832], [8.792, 6.435, 12.575], [0.069, 1.096, 22.352], [7.654, 4.582, 14.124], [0.169, 7.066, 15.62], [1.819, 2.39, 21.977], [1.978, 0.532, 16.781], [7.068, 8.787, 22.402], [0.066, 8.788, 22.402], [9.582, 7.654, 17.184], [1.488, 8.443, 16.005], [2.178, 1.682, 18.372], [1.818, 7.641, 21.978], [3.57, 8.786, 22.401], [0.069, 3.539, 22.404], [4.636, 7.022, 14.791], [7.069, 1.096, 22.351], [5.232, 8.902, 16.938], [3.568, 1.094, 22.346], [1.819, 3.863, 20.588], [8.818, 1.142, 20.395], [5.32, 7.639, 21.974], [8.818, 7.64, 21.975], [0.103, 0.094, 15.415], [4.477, 0.903, 14.526], [7.349, 2.079, 15.54], [8.438, -0.068, 16.405], [9.813, 8.252, 14.246], [5.587, 6.0, 16.935], [6.164, 0.37, 14.26], [3.962, 2.439, 13.795], [7.283, 7.546, 14.392], [2.402, 3.993, 12.261], [2.256, 0.033, 12.42]]}, "run_times": ["melt and quench of 2 cells with the learned potential PET-MAD, 64 runs (155 atoms): 2,180 to 5,433 s each on 4 vCPUs (AMD EPYC, Intel Xeon).", "r²SCAN relaxation, 128 runs (155 atoms): 104 to 811 s each on 16 vCPUs (AMD EPYC, Intel Xeon).", "HSE06 single point, 4 runs (155 atoms): 494 to 588 s each on 16 vCPUs (AMD EPYC)."]}